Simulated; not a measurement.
{"formula": "Ca3Zn3Ga", "space_group": "C2/m", "property": "Bader charges", "method": {"name": "r²SCAN, with Bader's analysis of the density", "program": "our DFT code", "known_error": "In our tests on over 100 crystals, our DFT code's and VASP's mean charges of an element differed by 0.01 e in the median, and by about 0.3 e at most, in perchlorates, where our DFT code's match a calculation with all the electrons."}, "notes": ["Sites are numbered by element in the order of the structure's list, and are given only where an element's atoms differ by 0.05 e or more.", "A Bader charge is not an oxidation state: in a salt it's usually smaller, and in an alloy it also counts how the atoms share the space.", "Our own script averages the atoms' charges, and gives any maximum of the density on a bond between two like atoms of a non-metal or metalloid to those atoms.", "Electrons between the atoms, as in an electride, count as an atom's unless the density has a maximum there."], "values": {"mean_charges_e": {"Ca": 1.32, "Zn": -1.03, "Ga": -0.87}, "charges_of_unlike_sites_e": {"Zn1": -0.57, "Zn2": -1.3, "Zn3": -1.24}, "mean_basin_volumes_Å3": {"Ca": 16.1, "Zn": 30.7, "Ga": 26.5}}, "structure": {"cell": {"a": 10.769, "b": 4.42, "c": 14.934, "beta": 109.83}, "sites": [["Ca", "4i", 0.0431, 0, 0.3903], ["Ca", "4i", 0.105, 0, 0.921], ["Ca", "4i", 0.2587, 0, 0.2339], ["Zn", "4i", 0.3674, 0, 0.4591], ["Zn", "4i", 0.4026, 0, 0.9213], ["Zn", "4i", 0.4428, 0, 0.7635], ["Ga", "4i", 0.2493, 0, 0.6052]], "relaxed_in": "r²SCAN", "starting_structure": "a calculated one from the Alexandria database"}, "ground_state": {"method": "r²SCAN", "program": "our DFT code", "energy_above_hull_meV_per_atom": 25, "magnetic_order": "none"}, "run_times": {"this_property": ["Our DFT code, r²SCAN single point with Bader charges (14 atoms, 288 k-points): 22 s on 16 vCPUs (AMD EPYC)."]}}